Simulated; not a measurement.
{"formula": "CePdGeH", "space_group": "P4/nmm", "property": "electric field gradients and quadrupole couplings", "method": {"name": "r²SCAN", "program": "our DFT code", "known_error": "In our tests on 74 crystals, none a known magnet or with a U, 83 quadrupole couplings lay typically 10% from the measured ones, but small ones can be far off, and in four salts with nearly degenerate d orbitals Fe's Mössbauer splittings were mostly 1.6 to 3 times too large."}, "notes": ["The gradients are for atoms at rest. Vzz is the tensor's principal value of largest size. A coupling is the size of eQVzz/h, for the isotope's tabulated quadrupole moment Q (Stone, IAEA, INDC(NDS)-0833, 2021).", "Spin–orbit coupling is left out, which can move the gradients at and beside Ce. In our tests it moved some heavy elements' by next to nothing, and Bi's in Bi₂Se₃ by over half.", "The gradient at Pd is what is left of large parts that cancel. In our repeats of gradients over 0.3 × 10²¹ V/m² that passed our other checks, our DFT code's and VASP's sizes differed by over a quarter at 3 of 36 sites of Pd and 12 of 55 of Pt.", "The gradients are those of the magnetic state, whose order, uneven filling of the orbitals or slight distortion can give a site a gradient or an asymmetry that the structure's symmetry forbids. Where it makes a site's atoms differ, the largest is given. An NQR line leaves out the hyperfine field of that order, which would split it.", "Our tests had no ²H.", "The remaining notes are on the crystal's structure and ground state.", "r²SCAN leaves the 4f electron of trivalent Ce at the Fermi level, which can make an insulator a metal. A partly filled 4f shell has several states in r²SCAN, and a calculation can end in one that is up to 0.1 eV per atom above the lowest.", "r²SCAN can give a metal moments that are too large, or that the real one lacks, and can choose the wrong order."], "caution": "Some of these results are doubtful; see the notes after them.", "values": {"sites": {"Ce": {"Vzz_1e21_V_per_m2": null}, "Pd": {"Vzz_1e21_V_per_m2": 1.05, "asymmetry": 0.19, "isotope": "105Pd", "quadrupole_coupling_size_MHz": 16.8, "highest_NQR_line_MHz": 5.0}, "Ge": {"Vzz_1e21_V_per_m2": 4.63, "asymmetry": 0.16, "Vzz_axis": "along c", "isotope": "73Ge", "quadrupole_coupling_size_MHz": 21.9, "highest_NQR_line_MHz": 3.65}, "H": {"Vzz_1e21_V_per_m2": -0.11, "asymmetry": 0.18, "isotope": "2H", "quadrupole_coupling_size_MHz": 0.0075, "highest_NQR_line_MHz": 0.006}}}, "structure": {"origin_choice": 2, "cell": {"a": 4.204, "c": 7.569}, "sites": [["Ce", "2c", 0.25, 0.25, 0.3393], ["Pd", "2a", 0.75, 0.25, 0], ["Ge", "2c", 0.25, 0.25, 0.8123], ["H", "2b", 0.75, 0.25, 0.5]], "relaxed_in": "r²SCAN", "starting_structure": "a calculated one, made by putting other elements into a structure from the Materials Project or the Crystallography Open Database and relaxing it with the learned potential PET-OMat"}, "ground_state": {"method": "r²SCAN", "program": "our DFT code", "energy_above_hull_meV_per_atom": 8, "magnetic_order": "antiferromagnetic", "kind_of_order_is_decided_in_this_method": false}, "notes_on_the_results": {"notes": ["In 10²¹ V/m², Vzz comes out as +1.23 (asymmetry 0.11) at Ce. That isn't given as a value, since the f shell may be partly filled, and this calculation can't be relied on for which of its orbitals are filled.", "By Löwdin's projections, Ge's p orbital along the axis of Vzz holds 0.94 electrons, and the two across it 1.01 each on average. These counts move charge from anions to cations, so they compare only between sites with like neighbours, and to about 0.03 electron. In our tests an imbalance of under 0.2 electron followed the gradient poorly.", "At Pd and H, a coarser mesh of k-points may change the gradient by up to a quarter, or by 0.04 × 10²¹ V/m² where it is small.", "The remaining notes are on the crystal's structure and ground state.", "The magnetic order is undecided, since the lowest states are too close to rank with confidence.", "A distortion to a lower symmetry strains the crystal by up to 0.3%, which is averaged out in the structure that is given."]}, "run_times": {"this_property": ["Our DFT code, r²SCAN single point with electric field gradients, 2 runs (16 atoms, spin-polarised): 4.7 min (336 k-points) and 12 min (720 k-points) on 16 vCPUs (Intel Xeon).", "Our DFT code, r²SCAN single point (16 atoms, 336 k-points, spin-polarised): 5.8 min on 16 vCPUs (Intel Xeon).", "Together these used 6.0 vCPU-hours."]}}